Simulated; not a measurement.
{"formula": "C6H11BrO2", "space_group": "P2_1/c", "property": "relaxed structure and formation energy", "method": {"name": "r²SCAN+rVV10", "program": "dft", "known_error": "On molecular and organic crystals with hydrogen in our tests, none with a Hubbard U, it put 14 formation energies 0.1 eV per atom below their measured enthalpies, and made volumes 5% too small, on average. Its competing phases and elements may have used any of our builds. Put on one zero, their energies agreed within 0.13 meV per atom in nine of ten, but about one magnetic run in fifty ended in another state."}, "notes": ["The hull is built from a list of measured and predicted phases of these elements, in the same method. Most of those were relaxed by a learned potential and then loosely by DFT, which in a few left the potential's cell as it was.", "The formation energy leaves out zero-point energy, which matters with so much hydrogen.", "The cohesive energy is relative to free atoms, and not to free molecules.", "An organic compound can lie far above the hull and still keep, since its bonds change only over high barriers.", "The groups are judged by their atoms' distances, and leave out bonds to metals.", "A label such as C1 counts that element's sites, in the structure's order.", "The formation energy is relative to graphite, H₂ molecules, O₂ molecules and solid Br₂.", "Our list of phases has no other structure of this formula, so none was compared.", "In a crystal of molecules, the gap in r²SCAN+rVV10 was typically 35 to 45% narrower than by G₀W₀ in our tests."], "values": {"formation_energy_eV_per_atom": -0.37, "energy_above_hull_meV_per_atom": 99, "cohesive_energy_eV_per_atom": 4.33, "band_gap_eV": 5.45, "gap_is_direct": false, "least_direct_gap_eV": 5.49, "density_g_per_cm3": 1.78, "volume_Å3_per_atom": 9.11, "magnetic_order": "none", "covalent_groups_of_non_metals_per_formula_unit": {"C6H11BrO2": 1}, "dimensions_of_bonding": 0, "is_polar": false, "nearest_neighbours_Å": {"H–O": 1.01, "C–H": 1.09, "C–O": 1.23, "C–Br": 1.98}, "neighbours": {"C1": "2 O at 1.23 and 1.32 Å (123° apart) and 1 C at 1.50 Å", "C2, C3, C4 and C5": "2 H at 1.09 to 1.10 Å (105 to 107° apart) and 2 C at 1.50 to 1.53 Å (C–C–C 110 to 114°)", "C6": "2 H at 1.09 Å (110° apart), 1 C at 1.51 Å and 1 Br at 1.98 Å (C–C–Br 110°)", "H1": "1 O at 1.01 Å, facing 1 O at 1.62 Å (O–H···O 178°)", "H2, H3, H4, H5, H6, H7, H8, H9, H10 and H11": "1 C at 1.09 to 1.10 Å", "O1": "1 C at 1.23 Å", "O2": "1 H at 1.01 Å and 1 C at 1.32 Å", "Br": "1 C at 1.98 Å"}, "lowest_mixture_of_other_formulas": [{"formula": "CH4", "space_group": "I-43m", "share_of_atoms": 0.375, "formation_energy_eV_per_atom": -0.258, "structure_is_from": "the Materials Project"}, {"formula": "(H3O)Br·2H2O", "space_group": "Cc", "share_of_atoms": 0.275, "formation_energy_eV_per_atom": -0.978, "structure_is_from": "the Materials Project"}, {"formula": "C", "share_of_atoms": 0.225}, {"formula": "(H3O)Br", "space_group": "R3m", "share_of_atoms": 0.125, "formation_energy_eV_per_atom": -0.827, "structure_is_from": "the Materials Project"}], "energy_above_that_mixture_meV_per_atom": 99}, "measured": ["Measured at 200 K: a = 10.673 Å, b = 5.278 Å, c = 15.048 Å and β = 112.31° (Ndima et al., Zeitschrift für Kristallographie - New Crystal Structures, 2021; COD 8104670). The relaxed volume is 7.0% smaller. In the measured cell, the relaxed fractional coordinates put every atom but H within 0.13 Å of its measured place, and every H within 0.22 Å. A measured place of H is often rough, above all where it was found with X-rays, which hardly see H and put it too near the atom that it is bonded to.", "Measured: volume 9.80 Å³/atom (200 K, diffraction)."], "structure": {"cell": {"a": 10.207, "b": 5.185, "c": 14.928, "beta": 112.65}, "sites": [["C", "4e", 0.0913, 0.099, 0.1332], ["C", "4e", 0.1628, 0.177, 0.2377], ["C", "4e", 0.2153, 0.5516, 0.8059], ["C", "4e", 0.2641, 0.0203, 0.4127], ["C", "4e", 0.3155, 0.72, 0.9758], ["C", "4e", 0.3649, 0.6577, 0.0822], ["H", "4e", 0.0153, 0.2251, 0.0029], ["H", "4e", 0.0857, 0.2094, 0.7559], ["H", "4e", 0.131, 0.6958, 0.7884], ["H", "4e", 0.1766, 0.1103, 0.4264], ["H", "4e", 0.2488, 0.189, 0.7441], ["H", "4e", 0.2296, 0.6377, 0.4562], ["H", "4e", 0.3018, 0.6461, 0.7923], ["H", "4e", 0.2795, 0.5932, 0.1035], ["H", "4e", 0.3496, 0.1637, 0.4319], ["H", "4e", 0.4019, 0.6904, 0.4606], ["H", "4e", 0.452, 0.5202, 0.1067], ["O", "4e", 0.0587, 0.6258, 0.6081], ["O", "4e", 0.0638, 0.2082, 0.5713], ["Br", "4e", 0.4413, 0.5293, 0.6605]], "relaxed_in": "r²SCAN+rVV10", "before_relaxation": {"source": "a measured one from the Crystallography Open Database", "space_group": "P2_1/c", "cell": {"a": 10.673, "b": 5.278, "c": 15.048, "beta": 112.31}, "sites": [["C", "4e", 0.0912, 0.094, 0.1337], ["C", "4e", 0.1621, 0.1684, 0.2369], ["C", "4e", 0.2114, 0.5566, 0.804], ["C", "4e", 0.2629, 0.0147, 0.4098], ["C", "4e", 0.3158, 0.7164, 0.9741], ["C", "4e", 0.3642, 0.652, 0.0791], ["H", "4e", 0.0307, 0.2305, 0.0167], ["H", "4e", 0.0994, 0.2301, 0.757], ["H", "4e", 0.1362, 0.6792, 0.7901], ["H", "4e", 0.1884, 0.0933, 0.4241], ["H", "4e", 0.2406, 0.223, 0.743], ["H", "4e", 0.2428, 0.6557, 0.4586], ["H", "4e", 0.2852, 0.6418, 0.7908], ["H", "4e", 0.2872, 0.5877, 0.094], ["H", "4e", 0.3364, 0.141, 0.4237], ["H", "4e", 0.3915, 0.7076, 0.4605], ["H", "4e", 0.4332, 0.5162, 0.0941], ["O", "4e", 0.0521, 0.62, 0.6081], ["O", "4e", 0.0727, 0.2173, 0.573], ["Br", "4e", 0.4423, 0.5516, 0.6588]]}}, "notes_on_the_results": {"notes": ["DFT reaches this structure both by itself and after a learned potential has taken the relaxation's first steps. No distortion of lower symmetry was looked for, except any that an order of spins or orbitals brings, so the crystal may be unstable against one.", "Its volume ends 7% smaller than in the measured structure from which it began. The calculation leaves out thermal and zero-point expansion.", "The strongest bonds, judged by their lengths, form separate C₆H₁₁O₂Br groups, and the shortest contact between those is H–O at 1.62 Å. Between atoms other than H it is O–O at 2.63 Å.", "No moments survive from a start with parallel spins.", "The band gap is indirect, from a point near k = (0.43, 0.46, 0.05) to the zone-boundary point k = (0.5, 0, 0). The least direct gap lies at a point near k = (0.4, 0, −0.63). Here k is in the reciprocal axes of the conventional cell."]}, "run_times": {"relaxation_and_ground_state": ["The learned potential PET-MAD, first guess at the structure, which DFT may not use (80 atoms): 44 s on 4 vCPUs (AMD EPYC).", "r²SCAN+rVV10 single point, 2 runs (80 atoms, 18 k-points, spin-polarised): 25 to 29 s each on 16 vCPUs (Intel Xeon).", "r²SCAN+rVV10 relaxation, 5 runs (80 atoms): from 20 s (12 k-points, 10 steps) to 78 s (18 k-points, 12 steps) on 16 vCPUs, summing to 2.9 min.", "r²SCAN+rVV10 single point with band energies, 4 runs (80 atoms, 18 k-points): from 18 s (bands at 27 k-points) to 45 s (bands at 43 k-points) on 16 vCPUs (Intel Xeon), summing to 2.2 min.", "Together these used 99 vCPU-minutes."]}}